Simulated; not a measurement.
{"material": "ZrCr₂ on diamond(001)", "family": "contacts to diamond", "design": {"semiconductor": "diamond", "face": "(001)", "contact": "ZrCr2", "termination": null}, "name": "ZrCr₂ on diamond(001)", "semiconductor": "diamond", "semiconductor_face": "(001)", "contact": "ZrCr2", "contact_structure": "relaxed from COD 1524738", "contact_space_group": "Fd-3m", "spin": "none, so any magnetic order is left out", "terminating_element": null, "segregated_element": null, "method": "Periodic cells of alternating semiconductor and contact, each with two interfaces and its own orientation of the contact, which takes the strain. The learned potential PET-MAD chose each cell's endings and arrangement. Our DFT code then relaxed all but the semiconductor's middle in r²SCAN (PAW, 480 eV). A barrier joins r²SCAN's Fermi level to the bulk's HSE06 band edges through the electrostatic potential in that middle, with spin–orbit coupling in the valence edge. It and the interface energy are means of the cell's two interfaces. The interface energy is against the bulk semiconductor and the strained contact, whose strain energy is the learned potential's, at the chemical potentials given, which are in the middle of any range that is left free, and against the pure element for any added atoms. That with no reservoir has each cell at the potentials that favour it least, of those that the two crystals allow. A relaxation has settled once its forces are under 0.12 eV/Å and the next step promises under 0.03 eV, or once they are under 0.35 eV/Å and two steps have gained under 0.03 eV.", "check_against_measurements": {"summary": "This method failed its comparison with measurements on such contacts. Against published hole barriers of 38 contacts on bare or terminated diamond, it was 0.62 eV off (root mean square), and 0.31 eV too high on average. The difference between two contacts or terminations was 0.66 eV off, which ties with the 0.67 eV of predicting none. Compounds and interface energies are unchecked. That comparison came before terminated faces were made to keep their order, and a rerun of most of those cases was no better. The calculated gap is 5.30 eV, against a measured 5.47 (as quoted by Baumann and Nemanich, Journal of Applied Physics 83, 2072, 1998). So these values are this method's, and aren't known to be a real contact's.", "properties": {}}, "notes": ["with one cell, the barrier is that of the arrangement found, and another search could give a different one", "every interface is clean and at 0 K; the search lets the outer 3 to 4 Å of each crystal mix, which for a reactive metal can take up most or all of the contact, as that may be only 11 Å thick", "the search is short and can miss the lowest arrangement, and the barriers have no image lowering or band bending", "the k-mesh is shifted to leave out the zone's centre, so states at a band's very edge aren't sampled; a negative barrier means that the Fermi level lies in the band, and its size is rough", "VASP supplied the band edges' small steps from the k-mesh to the true extrema, and the spin–orbit shift"], "electron_barrier_eV": 3.79, "hole_barrier_eV": 1.51, "hse06_band_gap_eV": 5.3, "interface_energy_J_per_m2": 2.89, "interface_energy_with_no_reservoir_J_per_m2": 2.89, "values_are": "means over the cells", "cells_without_a_result": 0, "barrier_standard_error_eV": 0.14, "barrier_standard_error_is": "from the 0.14 eV by which such a contact's cells usually scatter", "chemical_potentials_against_the_elements_eV": {"C": 0.0, "Zr": 0.0, "Cr": 0.0}, "cells": [{"contact_face": "(100)", "contact_strains_percent": [0.2, 0.2], "area_angstrom2": 25.4, "formula": "C76Cr16Zr9", "electron_barrier_eV": 3.79, "hole_barrier_eV": 1.51, "interface_energy_J_per_m2": 2.89, "k_mesh": [6, 6, 1], "largest_force_eV_per_angstrom": 0.338, "relaxation_settled": true, "thickest_mixed_layer_angstrom": 0.0, "contact_atoms": 25, "contact_atoms_over_3.6_angstrom_from_the_semiconductors": 19, "structure_from_the_learned_potential": {"lattice_angstrom": [[5.035, 0.0, 0.0], [0.0, 5.035, 0.0], [1.251, -1.267, 32.582]], "species": ["Cr", "Cr", "Zr", "Cr", "Cr", "Zr", "C", "C", "C", "C", "C", "C", "C", "C", "C", "C", "C", "C", "C", "C", "C", "C", "C", "C", "C", "C", "C", "C", "C", "C", "C", "C", "C", "C", "C", "C", "C", "C", "C", "C", "C", "C", "C", "C", "C", "C", "C", "C", "C", "C", "C", "C", "C", "C", "C", "C", "C", "C", "C", "C", "C", "C", "C", "C", "C", "C", "C", "C", "C", "C", "C", "C", "C", "C", "C", "C", "C", "C", "C", "C", "C", "C", "Zr", "Cr", "Cr", "Zr", "Cr", "Cr", "Zr", "Cr", "Cr", "Zr", "Cr", "Cr", "Zr", "Cr", "Cr", "Zr", "Cr", "Cr", "Zr"], "cartesian_positions_angstrom": [[2.511, 3.775, -10.941], [0.009, 3.776, -10.939], [1.264, 1.258, -10.173], [3.779, 2.341, -9.045], [3.778, 0.187, -9.045], [1.261, 3.778, -8.273], [4.592, 0.009, -7.074], [4.595, 2.507, -7.067], [2.962, 2.505, -7.073], [2.962, 0.01, -7.076], [4.942, 1.253, -6.25], [2.613, 1.258, -6.256], [2.616, 3.778, -6.241], [4.938, 3.78, -6.237], [1.265, 1.257, -5.434], [1.261, 3.781, -5.411], [3.777, 1.261, -5.258], [3.775, 3.777, -5.253], [1.263, 0.005, -4.498], [1.26, 2.518, -4.507], [3.773, 5.037, -4.408], [3.776, 2.516, -4.407], [2.518, 2.518, -3.561], [2.518, 0.0, -3.561], [0.0, 2.518, -3.561], [0.0, 0.0, -3.561], [2.518, 3.777, -2.67], [2.518, 1.259, -2.67], [0.0, 3.777, -2.67], [0.0, 1.259, -2.67], [3.777, 1.259, -1.78], [3.777, 3.777, -1.78], [1.259, 1.259, -1.78], [1.259, 3.777, -1.78], [3.777, 2.518, -0.89], [3.777, 5.036, -0.89], [1.259, 2.518, -0.89], [1.259, 5.036, -0.89], [0.0, 0.0, 0.0], [0.0, 2.518, 0.0], [2.518, 0.0, 0.0], [2.518, 2.518, 0.0], [0.0, 1.259, 0.89], [0.0, 3.777, 0.89], [2.518, 1.259, 0.89], [2.518, 3.777, 0.89], [1.259, 3.777, 1.78], [1.259, 1.259, 1.78], [3.777, 3.777, 1.78], [3.777, 1.259, 1.78], [1.259, 0.0, 2.67], [1.259, 2.518, 2.67], [3.777, 0.0, 2.67], [3.777, 2.518, 2.67], [2.518, 2.518, 3.561], [2.518, 0.0, 3.561], [5.036, 2.518, 3.561], [5.036, 0.0, 3.561], [5.039, 3.762, 4.452], [2.518, 3.765, 4.452], [5.035, 1.272, 4.449], [2.52, 1.272, 4.441], [3.779, 3.765, 5.332], [1.259, 3.764, 5.333], [3.774, 1.271, 5.331], [1.263, 1.267, 5.329], [3.78, 5.035, 6.171], [1.257, -0.003, 6.168], [1.26, 2.517, 6.274], [3.78, 2.519, 6.276], [2.518, 0.0, 7.016], [5.038, 0.002, 7.019], [2.52, 2.516, 7.186], [5.038, 2.515, 7.209], [2.52, 1.159, 8.013], [2.517, 3.875, 8.012], [5.042, 3.87, 8.017], [5.036, 1.165, 8.022], [1.248, 0.812, 8.837], [3.791, 0.815, 8.841], [3.792, 4.216, 8.836], [1.246, 4.216, 8.84], [2.518, 2.518, 10.042], [1.081, -0.001, 10.817], [3.952, -0.002, 10.819], [5.038, 2.513, 11.948], [2.518, 1.255, 12.709], [2.519, 3.762, 12.715], [5.038, 5.026, 13.629], [3.779, 2.507, 14.503], [1.261, 2.508, 14.504], [2.52, 5.026, 15.389], [5.035, 3.764, 16.289], [5.035, 1.252, 16.291], [2.517, 2.508, 17.178], [1.257, 5.025, 18.069], [3.771, 5.026, 18.073], [5.033, 2.509, 18.965], [2.514, 1.248, 19.856], [2.514, 3.768, 19.856], [5.032, 5.026, 20.725]]}, "structure_relaxed_in_r2scan": {"lattice_angstrom": [[5.035, 0.0, 0.0], [0.0, 5.035, 0.0], [1.26, -1.267, 32.429]], "species": ["Cr", "Cr", "Zr", "Cr", "Cr", "Zr", "C", "C", "C", "C", "C", "C", "C", "C", "C", "C", "C", "C", "C", "C", "C", "C", "C", "C", "C", "C", "C", "C", "C", "C", "C", "C", "C", "C", "C", "C", "C", "C", "C", "C", "C", "C", "C", "C", "C", "C", "C", "C", "C", "C", "C", "C", "C", "C", "C", "C", "C", "C", "C", "C", "C", "C", "C", "C", "C", "C", "C", "C", "C", "C", "C", "C", "C", "C", "C", "C", "C", "C", "C", "C", "C", "C", "Zr", "Cr", "Cr", "Zr", "Cr", "Cr", "Zr", "Cr", "Cr", "Zr", "Cr", "Cr", "Zr", "Cr", "Cr", "Zr", "Cr", "Cr", "Zr"], "cartesian_positions_angstrom": [[2.524, 3.778, -10.864], [-0.01, 3.778, -10.865], [1.257, 1.26, -10.132], [3.775, 2.288, -9.07], [3.775, 0.232, -9.07], [1.256, 3.778, -8.308], [4.58, 0.009, -7.079], [4.578, 2.511, -7.078], [2.967, 2.511, -7.082], [2.968, 0.01, -7.083], [4.94, 1.26, -6.26], [2.61, 1.26, -6.263], [2.623, 3.779, -6.242], [4.932, 3.778, -6.238], [1.258, 1.264, -5.445], [1.262, 3.784, -5.42], [3.773, 1.261, -5.257], [3.776, 3.775, -5.248], [1.257, 0.01, -4.504], [1.258, 2.52, -4.505], [3.778, 5.037, -4.405], [3.777, 2.518, -4.402], [2.518, 2.518, -3.561], [2.518, 0.0, -3.561], [0.0, 2.518, -3.561], [0.0, 0.0, -3.561], [2.518, 3.777, -2.67], [2.518, 1.259, -2.67], [0.0, 3.777, -2.67], [0.0, 1.259, -2.67], [3.777, 1.259, -1.78], [3.777, 3.777, -1.78], [1.259, 1.259, -1.78], [1.259, 3.777, -1.78], [3.777, 2.518, -0.89], [3.777, 5.036, -0.89], [1.259, 2.518, -0.89], [1.259, 5.036, -0.89], [0.0, 0.0, 0.0], [0.0, 2.518, 0.0], [2.518, 0.0, 0.0], [2.518, 2.518, 0.0], [0.0, 1.259, 0.89], [0.0, 3.777, 0.89], [2.518, 1.259, 0.89], [2.518, 3.777, 0.89], [1.259, 3.777, 1.78], [1.259, 1.259, 1.78], [3.777, 3.777, 1.78], [3.777, 1.259, 1.78], [1.259, 0.0, 2.67], [1.259, 2.518, 2.67], [3.777, 0.0, 2.67], [3.777, 2.518, 2.67], [2.518, 2.518, 3.561], [2.518, 0.0, 3.561], [5.036, 2.518, 3.561], [5.036, 0.0, 3.561], [5.038, 3.764, 4.45], [2.521, 3.759, 4.451], [5.039, 1.273, 4.452], [2.521, 1.276, 4.452], [3.781, 3.766, 5.341], [1.26, 3.766, 5.34], [3.78, 1.269, 5.339], [1.262, 1.267, 5.34], [3.783, 5.036, 6.183], [1.256, -0.001, 6.185], [1.259, 2.516, 6.28], [3.78, 2.516, 6.282], [2.52, -0.001, 7.024], [5.036, -0.0, 7.043], [2.519, 2.513, 7.196], [5.038, 2.524, 7.217], [2.519, 1.154, 8.016], [2.518, 3.876, 8.012], [5.036, 3.868, 8.043], [5.036, 1.175, 8.035], [1.25, 0.806, 8.855], [3.788, 0.806, 8.855], [3.782, 4.231, 8.855], [1.254, 4.231, 8.855], [2.518, 2.517, 10.083], [1.028, -0.001, 10.845], [4.008, -0.001, 10.845], [5.036, 2.516, 11.908], [2.518, 1.249, 12.641], [2.518, 3.78, 12.642], [5.036, 5.033, 13.592], [3.779, 2.514, 14.453], [1.256, 2.514, 14.453], [2.518, 5.031, 15.316], [5.035, 3.772, 16.23], [5.035, 1.254, 16.229], [2.518, 2.513, 17.104], [1.259, 5.03, 17.978], [3.777, 5.03, 17.978], [5.035, 2.512, 18.892], [2.518, 1.251, 19.754], [2.518, 3.773, 19.754], [5.035, 5.03, 20.614]]}}], "run_times": ["structure search with the learned potential PET-MAD (101 atoms): 679 s on 16 vCPUs (AMD EPYC).", "r²SCAN relaxation in our DFT code (101 atoms): 204 s on 16 vCPUs (AMD EPYC).", "r²SCAN single point in our DFT code (101 atoms): 211 s on 16 vCPUs (AMD EPYC)."]}